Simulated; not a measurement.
{"formula": "Sr2PdZn3Ge4", "space_group": "P-4m2", "property": "optical response and colour of a metal", "method": {"name": "r²SCAN", "program": "dft", "known_error": "In our tests on 21 metals, its reflectance near 633 nm missed the measured one by 4 percentage points in the median, but by 19 to 28 in copper, TiN and AuAl₂, and in an earlier test by 38 in VN."}, "notes": ["The spectrum is that of independent particles, without local fields or spin–orbit coupling. The free electrons' damping isn't calculated, but taken as 0.1 eV. The transitions between bands are smeared by 0.1 eV, and their lifetimes, which would smooth peaks and dips, are left out.", "A reflectance is a flat surface's at normal incidence, and the colour is that of its mirror reflection in daylight. They and ε are means over polarisations. The film is free-standing and has that mean ε, and the sunlight is AM1.5G. The sphere is far smaller than the wavelength, and a value for a range is a mean over photon energy. The dip is the lowest clear local minimum from 390 to 750 nm, and its place is only rough.", "The lowest plasmon is taken as the first energy at which ε₁ rises through zero with an ε₂ under 2, or under 5 if that zero is sharp. The strongest peak of energy loss can lie far higher. Over 8 eV ε₁ often grazes zero, so the plasmon can be many eV wide, and another zero could have counted. Its energy hasn't been tested against measurement."], "structure": {"cell": {"a": 4.39, "c": 10.441}, "sites": [["Sr", "2g", 0, 0.5, 0.2479], ["Pd", "1a", 0, 0, 0], ["Zn", "1b", 0.5, 0.5, 0], ["Zn", "2g", 0, 0.5, 0.6328], ["Ge", "1c", 0.5, 0.5, 0.5], ["Ge", "1d", 0, 0, 0.5], ["Ge", "2g", 0, 0.5, 0.8731]], "relaxed_in": "r²SCAN", "starting_structure": "a calculated one from the Alexandria database"}, "values": {"unscreened_plasma_energy_of_free_electrons_eV": 4.91, "least_unscreened_plasma_energy_over_polarisations_eV": 3.21, "polarisation_of_plasmon_and_onset": "across c", "lowest_plasmon_eV": 13.61, "interband_onset_eV": null, "reflectance_percent": {"450 nm": 51, "550 nm": 45, "633 nm": 48, "650 nm": 51}, "permittivity_at_633_nm": {"ε1": -0.88, "ε2": 8.3}, "dip_in_reflectance": {"wavelength_nm": 510, "reflectance_percent": 43}, "interband_ε2": {"0.5 eV": 72, "0.75 eV": 45, "1 eV": 41, "1.25 eV": 18, "1.5 eV": 9.8, "2 eV": 8.4, "3 eV": 13, "5 eV": 7.5}, "plasmonic_quality_−ε1/ε2_at_633_nm": 0.11, "colour_CIELAB": {"L*": 73, "a*": 5, "b*": -6, "C*": 7}, "sunlight_absorbed_by_an_opaque_piece_percent": 37, "daylight_through_a_10_nm_film_percent": 37, "width_of_hyperbolic_range_eV": 0.0, "absorption_of_a_small_sphere_in_water_um2_per_um3": {"400 to 700 nm": 18, "700 to 1350 nm": 6.7}, "mean_interband_ε2_from_800_to_2500_nm": 35}, "ground_state": {"method": "r²SCAN", "program": "dft", "energy_above_hull_meV_per_atom": 35, "magnetic_order": "none"}, "notes_on_the_results": {"notes": ["The free electrons' plasma energy is 4.91 eV (5.6 across c and 3.2 along c). The plasmon is given for light polarised across c, where the crystal conducts best. That polarisation's ε₁ first rises through zero at 2.34 eV, but with an ε₂ of 11 that is too damped to count as a plasmon. The lowest zero that is sharp, or has little loss, is the plasmon at 13.61 eV.", "Up to 8 eV, the mean ε₂ of the transitions between bands has a local peak of 16 at 2.8 eV. For light polarised across c, the ε₂ of the transitions between bands is already over 1 at 0.3 eV, the lowest energy that is looked at, so no onset is given. A clear window, in which it stays under 1 just above the plasmon, is looked for only where the plasmon lies under 5 eV.", "At 633 nm, by axis, ε is −5.1 + 8.3i across c and 7.5 + 8.3i along c. Depending on the polarisation, it reflects 56% across c and 33% along c, a contrast of 23 points.", "Between 0.5 and 5 eV, a small sphere of it in water absorbs with its most prominent peak at 1.99 eV, where its cross-section for each volume is 20 μm² per μm³ and ε is −4.2 + 8.5i for the polarisation that absorbs most. By 5 eV that cross-section has risen further, to 73. The sphere's plasmon needs ε₁ near −3.5 and a small ε₂.", "From 1.63 eV to 2.33 eV, ε₁ is negative for one polarisation and positive for another, and that is the widest of several such stretches. But to count as hyperbolic it has to be larger in size than ε₂ in both, and no such range is 0.05 eV wide. Within that stretch it comes nearest at 1.90 eV, where ε is −6.9 + 8.3i across c and 6.4 + 7.6i along c."]}, "run_times": {"this_property": ["r²SCAN single point with independent-particle optics (10 atoms, 294 k-points, 147-point k-mesh for the optics, 139 bands, k·p interpolation between the k-points): 1.8 min on 4 vCPUs (AMD EPYC)."]}}